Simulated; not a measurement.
{"formula": "Tm2Ru2O7", "space_group": "Fd-3m", "property": "relaxed structure and formation energy", "method": {"name": "r²SCAN", "program": "our DFT code", "known_error": "On compounds of trivalent lanthanides with 4f in the core in our tests, it missed measured volumes by 1.5% and five formation enthalpies by 0.1 eV per atom on average. Its competing phases and elements may have used any of our builds. Put on one zero, their energies agreed within 0.13 meV per atom in nine of ten, but about one magnetic run in fifty ended in another state."}, "notes": ["A learned potential took the relaxation's first steps, and DFT finished it. No distortion of lower symmetry was looked for, except any that an order of spins or orbitals brings, so the crystal may be unstable against one.", "The hull is built from a list of measured and predicted phases of these elements, in the same method. Most of those were relaxed by a learned potential and then loosely by DFT, which in a few left the potential's cell as it was.", "A label such as O1 counts that element's sites, in the structure's order.", "The formation energy is relative to hcp Tm (taken without spin, though weak 5d moments would lower that metal by about 25 meV per atom in r²SCAN with 4f frozen), hcp Ru and O₂ molecules.", "Our list of phases has no other structure of this formula, so none was compared.", "Tm is calculated as trivalent, with its 4f electrons held in the core, so their moment and levels are left out. Its PAW file is pslibrary's, regenerated with an added f projector that was set by agreement with VASP.", "Holding 4f in the core leaves false steps in formation energy from one lanthanide to the next. In our tests against measurement, and relative to La₂O₃, the sesquioxides in plain r²SCAN are bound too weakly by 0.4 eV for each Pr, 0.25 for Nd and 0.1 for Sm, and too strongly by up to 0.1 for Tb to Er and 0.2 for Tm. Gd's and Lu's, with 4f in the valence, are 0.15 and 0.2 too weak on that scale. The steps are smaller in alloys. The energy above the hull mostly cancels these steps. A frozen 4f shell overstates the lanthanides' contraction. In our r²SCAN tests against measured cells, insulators' volumes were typically 2% too large with Pr or Nd and 1 to 2% too small with Dy to Tm, against 0.5% too large with Y, La or Lu. Tm's empty 4f level may really lie below the conduction band, and narrow the gap.", "Its gap is called direct or indirect in the zone of the magnetic cell, which is twice as large as the crystal's primitive cell and folds its bands.", "The calculation leaves out spin–orbit coupling, which is strong on Ru, and can change or remove the moments, and with them the order and any gap.", "r²SCAN can choose the wrong magnetic order, or give one to a crystal that really has none."], "caution": "Some of these results are doubtful; see the notes after them.", "values": {"formation_energy_eV_per_atom": -2.507, "energy_above_hull_meV_per_atom": 0, "band_gap_eV": 0.12, "gap_is_direct": false, "least_direct_gap_eV": 0.33, "density_g_per_cm3": 8.54, "volume_Å3_per_atom": 11.53, "magnetic_order_without_4f_moments": "antiferromagnetic", "kind_of_order_is_decided_in_this_method": false, "net_moment_without_4f_moments_μB_per_formula_unit": 0.0, "dimensions_of_bonding": 3, "is_polar": false, "nearest_neighbours_Å": {"Ru–O": 1.99, "Tm–O": 2.18}, "neighbours": {"Tm": "8 O (2 at 2.18 and 6 at 2.40 Å) [distorted TmO₈ cube]", "Ru": "6 O at 1.99 Å [RuO₆ octahedron, angles 80 to 100°]", "O1": "4 Tm at 2.18 Å", "O2": "2 Ru at 1.99 Å (126° apart) and 2 Tm at 2.40 Å"}, "shortest_distances_of_other_pairs_Å": {"Tm–Tm": 3.55, "Tm–Ru": 3.55, "Ru–Ru": 3.55}, "lowest_mixture_of_other_formulas": [{"formula": "Tm5Ru2O12", "space_group": "C2/m", "share_of_atoms": 0.691, "formation_energy_eV_per_atom": -3.089, "structure_is_by_analogy": true}, {"formula": "RuO2", "space_group": "P4_2/mnm", "share_of_atoms": 0.3, "formation_energy_eV_per_atom": -1.193, "structure_is_from": "the Materials Project"}, {"formula": "Ru", "share_of_atoms": 0.009}], "energy_above_that_mixture_meV_per_atom": -15}, "structure": {"origin_choice": 2, "cell": {"a": 10.048}, "sites": [["Tm", "16c", 0, 0, 0], ["Ru", "16d", 0.5, 0.5, 0.5], ["O", "8a", 0.125, 0.125, 0.125], ["O", "48f", 0.4109, 0.125, 0.125]], "relaxed_in": "r²SCAN", "before_relaxation": {"source": "a calculated one from the Materials Project", "space_group": "Fd-3m", "origin_choice": 2, "cell": {"a": 10.132}, "sites": [["Tm", "16c", 0, 0, 0], ["Ru", "16d", 0.5, 0.5, 0.5], ["O", "8a", 0.125, 0.125, 0.125], ["O", "48f", 0.4124, 0.125, 0.125]]}}, "notes_on_the_results": {"notes": ["Through its 8 O, Tm shares edges with 6 Tm and 6 Ru. Through its 6 O, Ru shares edges with 6 Tm, and corners with 6 Ru (Ru–O–Ru 126°).", "The relaxed crystal is itself among the listed phases, one from the Materials Project, and the Materials Project or the COD lists a sample in its space group.", "The magnetic order is undecided, since the states that were compared may fill their orbitals differently.", "In its magnetic order, a distortion shifts atoms by up to 0.02 Å, which is averaged out in the structure that is given.", "Without a U, the gap in r²SCAN of a compound with moments on an open d shell can be several times too narrow."]}, "run_times": {"relaxation_and_ground_state": ["The learned potential PET-OMat, first guess at the structure, which DFT may not use (22 atoms): 8 s on 4 vCPUs (Intel Xeon).", "Our DFT code, r²SCAN single point, 4 runs (22 atoms): from 9 s (5×5×5 k-mesh, light settings) to 21 s (4×4×4 k-mesh, spin-polarised) on 4 vCPUs (AMD EPYC), summing to 61 s.", "Our DFT code, r²SCAN single point, 9 runs (spin-polarised): from 7 s (22 atoms, 5×5×5 k-mesh, light settings) to 36 s (44 atoms, 64 k-points, light settings) on 16 vCPUs (AMD EPYC), summing to 3.3 min.", "Our DFT code, r²SCAN relaxation, 4 runs (spin-polarised): from 19 s (22 atoms, 6×6×6 k-mesh, 5 steps) to 2.3 min (44 atoms, 245 k-points, 3 steps) on 16 vCPUs (AMD EPYC), summing to 5.6 min.", "Our DFT code, r²SCAN single point with band energies, 2 runs (44 atoms, 72 k-points, spin-polarised): 47 s (bands at 8 k-points) and 97 s (bands at 48 k-points) on 16 vCPUs (AMD EPYC).", "Together these used 3.1 vCPU-hours."]}}